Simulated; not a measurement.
{"formula": "MgMn4Si8O22", "space_group": "P1", "property": "altermagnetism and spin splitting", "method": {"name": "r²SCAN+U (U = 1.7 eV on Mn)", "program": "dft", "known_error": "Its classing of a given order agreed with a second analysis for all 137 antiferromagnets in our tests, so it is as sure as the calculated order and structure."}, "notes": ["The remaining notes are on the crystal's structure and ground state.", "In our tests on oxides, the gap in r²SCAN with a U missed measured ones by 0.5 eV on average, and was about as often too wide as too narrow.", "r²SCAN+U can choose the wrong magnetic order, or give one to a crystal that really has none."], "structure": {"cell": {"a": 7.047, "b": 7.551, "c": 8.58, "alpha": 98.99, "beta": 103.59, "gamma": 107.59}, "sites": [["Mg", "1a", -0.0048, -0.0007, -0.0007], ["Mn", "1a", 0.2573, 0.167, 0.793], ["Mn", "1a", 0.4735, 0.4316, 0.5692], ["Mn", "1a", 0.7245, 0.1813, 0.7913], ["Mn", "1a", 0.9618, 0.4318, 0.5768], ["Si", "1a", 0.0876, 0.6024, 0.9682], ["Si", "1a", 0.1288, 0.0165, 0.4101], ["Si", "1a", 0.366, 0.4231, 0.161], ["Si", "1a", 0.3732, 0.787, 0.7969], ["Si", "1a", 0.556, 0.0219, 0.3974], ["Si", "1a", 0.6512, 0.591, 0.9632], ["Si", "1a", 0.8205, 0.8229, 0.5787], ["Si", "1a", 0.835, 0.1827, 0.2156], ["O", "1a", 0.2233, 0.5576, 0.124], ["O", "1a", 0.2212, 0.7894, 0.9165], ["O", "1a", 0.2212, 0.2148, 0.554], ["O", "1a", 0.257, 0.2157, 0.0308], ["O", "1a", 0.2597, 0.5967, 0.6449], ["O", "1a", 0.3069, 0.958, 0.3544], ["O", "1a", 0.4038, 0.3995, 0.3452], ["O", "1a", 0.4273, 0.9888, 0.7493], ["O", "1a", 0.5505, 0.4069, 0.8042], ["O", "1a", 0.5827, 0.5351, 0.1197], ["O", "1a", 0.589, 0.7679, 0.9081], ["O", "1a", 0.6127, 0.0499, 0.2297], ["O", "1a", 0.6189, 0.8522, 0.4647], ["O", "1a", 0.6853, 0.2201, 0.5437], ["O", "1a", 0.754, 0.6084, 0.6066], ["O", "1a", 0.8321, 0.1887, 0.0309], ["O", "1a", 0.9074, 0.6808, 0.0131], ["O", "1a", 0.9218, 0.9859, 0.7533], ["O", "1a", 0.9323, 0.3803, 0.3535], ["O", "1a", 0.9821, 0.0429, 0.2439], ["O", "1a", 0.9929, 0.422, 0.8078], ["O", "1a", 0.9953, 0.8504, 0.4804]], "relaxed_in": "r²SCAN+U (U = 1.7 eV on Mn)", "starting_structure": "a calculated one from the Materials Project"}, "values": {"is_altermagnet": false, "largest_spin_moment_within_a_sphere_μB": 4.08}, "ground_state": {"method": "r²SCAN+U", "program": "dft", "energy_above_hull_meV_per_atom": 56, "magnetic_order": "antiferromagnetic"}, "notes_on_the_results": {"notes": ["In the calculated order, spins are parallel out to 3.22 Å, and opposed in all of the Mn1–Mn3 pairs at 3.27 Å and in none of the Mn1–Mn2 pairs at 3.28 Å. An element's sites are numbered as they come in the structure. The real crystal's pattern can be another.", "It isn't an altermagnet, since a translation takes one spin's atoms to the other's, which makes the two spins' bands the same at every k-point. None of the orders that were searched is one."]}}